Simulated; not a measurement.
{"formula": "CuInZrTe3", "space_group": "Cmcm", "property": "Bader charges", "method": {"name": "r²SCAN+rVV10, with Bader's analysis of the density", "program": "our DFT code", "known_error": "In our tests on over 100 crystals, our DFT code's and VASP's mean charges of an element differed by 0.01 e in the median, and by about 0.3 e at most, in perchlorates, where our DFT code's match a calculation with all the electrons."}, "notes": ["A Bader charge is not an oxidation state: in a salt it's usually smaller, and in an alloy it also counts how the atoms share the space.", "Our own script averages the atoms' charges, and gives any maximum of the density on a bond between two like atoms of a non-metal or metalloid to those atoms.", "Electrons between the atoms, as in an electride, count as an atom's unless the density has a maximum there.", "The values leave out spin–orbit coupling.", "The remaining notes are on the crystal's structure and ground state.", "r²SCAN+rVV10 puts Cu's and Ag's filled d levels too high, so such a compound's gap is typically 0.6 to 1.1 eV too narrow, and can close."], "values": {"mean_charges_e": {"Cu": 0.13, "In": 0.62, "Zr": 1.74, "Te": -0.83}, "mean_basin_volumes_Å3": {"Cu": 15.0, "In": 25.9, "Zr": 15.2, "Te": 35.2}}, "structure": {"cell": {"a": 4.049, "b": 14.91, "c": 10.705}, "sites": [["Cu", "4c", 0, 0.4676, 0.25], ["In", "4c", 0, 0.7549, 0.25], ["Zr", "4a", 0, 0, 0], ["Te", "4c", 0, 0.077, 0.25], ["Te", "8f", 0, 0.3638, 0.0563]], "relaxed_in": "r²SCAN+rVV10", "starting_structure": "a calculated one from the Open Quantum Materials Database"}, "ground_state": {"method": "r²SCAN+rVV10", "program": "our DFT code", "energy_above_hull_meV_per_atom": 50, "magnetic_order": "none"}, "notes_on_the_results": {"notes": ["The remaining notes are on the crystal's structure and ground state.", "Spin–orbit coupling takes the ground state's density of states at the Fermi level from 0.04 to 0.07 per eV per atom."]}, "run_times": {"this_property": ["Our DFT code, r²SCAN+rVV10 single point with Bader charges (12 atoms, 288 k-points): 31 s on 16 vCPUs (AMD EPYC)."]}}